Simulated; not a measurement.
{"formula": "La2Au2SnSi", "space_group": "P3m1", "property": "Mössbauer parameters", "of": {"nucleus": "119Sn"}, "method": {"name": "r²SCAN", "program": "dft", "known_error": "In our tests its isomer shifts missed 27 measured ones by 0.12 mm/s on average, and its splittings were typically a quarter off, and too large for tin(II)."}, "notes": ["The parameters are for atoms at rest. Velocities are for the γ ray of 23.87 keV. The splitting has the sign of eQVzz, for the excited level's tabulated quadrupole moment Q of −132 mb (Stone, IAEA, INDC(NDS)-0833, 2021).", "The isomer shift is against CaSnO₃ or SnO₂, from the density at the nucleus by a straight line that is fitted to the measured shifts of 27 sites. How well it ranks similar crystals hasn't been tested.", "Spin–orbit coupling is left out, which can move the gradients at and beside Au and Sn. In our tests it moved some heavy elements' by next to nothing, and Bi's in Bi₂Se₃ by over half."], "values": {"sites": {"Sn": {"isomer_shift_mm_per_s": 1.71, "quadrupole_splitting_mm_per_s": 0.22, "Vzz_1e21_V_per_m2": -2.62, "asymmetry": 0, "Vzz_axis": "along c"}}}, "structure": {"cell": {"a": 4.557, "c": 8.401}, "sites": [["La", "1a", 0, 0, 0], ["La", "1a", 0, 0, 0.4806], ["Au", "1b", "1/3", "2/3", 0.2297], ["Au", "1c", "2/3", "1/3", 0.7124], ["Sn", "1b", "1/3", "2/3", 0.7586], ["Si", "1c", "2/3", "1/3", 0.252]], "relaxed_in": "r²SCAN", "starting_structure": "a calculated one from the Open Quantum Materials Database"}, "ground_state": {"method": "r²SCAN", "program": "dft", "energy_above_hull_meV_per_atom": 45, "magnetic_order": "none"}, "notes_on_the_results": {"notes": ["By Löwdin's projections, Sn's valence shell holds 1.41 s and 3.32 p electrons, of which the p orbital along the axis of Vzz holds 1.16 electrons, and the two across it 1.08 each on average. These counts move charge from anions to cations, so they compare only between sites with like neighbours, and to about 0.03 electron. In our tests an imbalance of under 0.2 electron followed the gradient poorly. In a few test crystals an s electron was worth about +3.6 mm/s of shift, and a p electron −0.4."]}, "run_times": {"this_property": ["r²SCAN single point with electric field gradients (6 atoms, 3,087 k-points): 18 s on 16 vCPUs (AMD EPYC).", "r²SCAN single point with electric field gradients (6 atoms, 1,536 k-points): 48 s on 4 vCPUs (AMD EPYC).", "r²SCAN single point (6 atoms, 726 k-points): 35 s on 4 vCPUs (AMD EPYC).", "Together these used 10 vCPU-minutes."]}}